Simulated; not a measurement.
{"formula": "Co8Ge2B3", "space_group": "Pmmn", "property": "electric field gradients and quadrupole couplings", "method": {"name": "r²SCAN", "program": "dft", "known_error": "In our tests on 74 crystals, none a known magnet or with a U, 83 quadrupole couplings lay typically 10% from the measured ones, but small ones can be far off, and in four salts with nearly degenerate d orbitals Fe's Mössbauer splittings were mostly 1.6 to 3 times too large."}, "notes": ["The gradients are for atoms at rest. Vzz is the tensor's principal value of largest size. A coupling is the size of eQVzz/h, for the isotope's tabulated quadrupole moment Q (Stone, IAEA, INDC(NDS)-0833, 2021). A site's number counts its element's sites in the structure's order.", "The gradients are those of the magnetic state, whose order, uneven filling of the orbitals or slight distortion can give a site a gradient or an asymmetry that the structure's symmetry forbids. Where it makes a site's atoms differ, the largest is given. An NQR line leaves out the hyperfine field of that order, which would split it.", "The remaining notes are on the crystal's structure and ground state.", "r²SCAN puts the magnetic metals Cr, Fe and Co too low in energy beside many of their compounds, so one that has been made can seem unstable, most of all where that element is among its competing phases.", "r²SCAN can give a metal moments that are too large, or that the real one lacks, and can choose the wrong order."], "caution": "Some of these results are doubtful; see the notes after them.", "values": {"sites": {"Co1": {"Vzz_1e21_V_per_m2": 4.78, "asymmetry": 0.28, "isotope": "59Co", "quadrupole_coupling_size_MHz": 48.6, "highest_NQR_line_MHz": 10.3}, "Co2": {"Vzz_1e21_V_per_m2": 2.56, "asymmetry": 0.56, "isotope": "59Co", "quadrupole_coupling_size_MHz": 26.0, "highest_NQR_line_MHz": 5.39}, "Co3": {"Vzz_1e21_V_per_m2": 2.7, "asymmetry": 0.56, "isotope": "59Co", "quadrupole_coupling_size_MHz": 27.4, "highest_NQR_line_MHz": 5.68}, "Co4": {"Vzz_1e21_V_per_m2": -5.74, "asymmetry": 0.37, "isotope": "59Co", "quadrupole_coupling_size_MHz": 58.3, "highest_NQR_line_MHz": 12.3}, "Co5": {"Vzz_1e21_V_per_m2": 3.08, "asymmetry": 0.82, "isotope": "59Co", "quadrupole_coupling_size_MHz": 31.3, "highest_NQR_line_MHz": 6.23}, "Ge": {"Vzz_1e21_V_per_m2": 12.0, "asymmetry": 0.43, "isotope": "73Ge", "quadrupole_coupling_size_MHz": 56.9, "highest_NQR_line_MHz": 9.34}, "B1": {"Vzz_1e21_V_per_m2": -0.36, "asymmetry": 0.12, "Vzz_axis": "along a", "isotope": "11B", "quadrupole_coupling_size_MHz": 0.355, "highest_NQR_line_MHz": 0.178}, "B2": {"Vzz_1e21_V_per_m2": 0.23, "asymmetry": 0.32, "Vzz_axis": "at 56° to its shortest bond (to B)", "isotope": "11B", "quadrupole_coupling_size_MHz": 0.23, "highest_NQR_line_MHz": 0.117}}}, "structure": {"origin_choice": 2, "cell": {"a": 2.848, "b": 14.964, "c": 6.008}, "sites": [["Co", "2a", 0.25, 0.25, 0.0427], ["Co", "2b", 0.25, 0.75, 0.3031], ["Co", "4e", 0.25, 0.0233, 0.2193], ["Co", "4e", 0.25, 0.1082, 0.6239], ["Co", "4e", 0.25, 0.6662, 0.6781], ["Ge", "4e", 0.25, 0.6165, 0.0452], ["B", "2a", 0.25, 0.25, 0.4483], ["B", "4e", 0.25, 0.5322, 0.5465]], "relaxed_in": "r²SCAN", "starting_structure": "a guess, made by putting other elements into another crystal's structure, and relaxing or resizing it with learned potentials"}, "ground_state": {"method": "r²SCAN", "program": "dft", "energy_above_hull_meV_per_atom": 69, "magnetic_order": "antiferromagnetic", "kind_of_order_is_decided_in_this_method": false}, "notes_on_the_results": {"notes": ["By Löwdin's projections, B1's p orbital along the axis of Vzz holds 0.95 electrons, and the two across it 0.98 each on average; B2's p orbital along the axis of Vzz holds 0.95 electrons, and the two across it 0.92 each on average. These counts move charge from anions to cations, so they compare only between sites with like neighbours, and to about 0.03 electron. In our tests an imbalance of under 0.2 electron followed the gradient poorly.", "At Co1, Co2, Co3, Co4, Co5 and Ge, a coarser mesh of k-points may change the gradient by up to a quarter, or by 0.04 × 10²¹ V/m² where it is small.", "Where the asymmetry is near 1, Vzz's sign and axis say little.", "The remaining notes are on the crystal's structure and ground state.", "The magnetic order is undecided, since the lowest states are too close to rank with confidence."]}, "run_times": {"this_property": ["r²SCAN single point with electric field gradients, 2 runs (26 atoms, spin-polarised): 4.0 min (200 k-points) and 6.6 min (420 k-points) on 16 vCPUs (AMD EPYC).", "r²SCAN single point (26 atoms, 360 k-points, spin-polarised): 5.4 min on 16 vCPUs (AMD EPYC).", "Together these used 4.3 vCPU-hours."]}}